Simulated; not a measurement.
{"formula": "K4Bi2O5", "space_group": "P-1", "property": "electric field gradients and quadrupole couplings", "method": {"name": "r²SCAN", "program": "dft", "known_error": "In our tests on 74 crystals, 83 quadrupole couplings of various elements lay typically 10% from the measured ones, and within 25% four times in five, though small ones can be far off."}, "notes": ["The gradients are for atoms at rest. Vzz is the tensor's principal value of largest size. A coupling is the size of eQVzz/h, for the isotope's tabulated quadrupole moment Q (Stone, IAEA, INDC(NDS)-0833, 2021, and for Bi arXiv:2503.19488). A site's number counts its element's sites in the structure's order. The gradients are calculated with harder PAW data than usual, which can change the gradients at elements other than Bi by about a tenth.", "Spin–orbit coupling is left out, which can move the gradients at and beside Bi. In our tests it moved some heavy elements' by next to nothing, and Bi's in Bi₂Se₃ by over half."], "caution": "Some of these results are doubtful; see the notes after them.", "structure": {"cell": {"a": 5.702, "b": 9.52, "c": 9.787, "alpha": 106.47, "beta": 105.15, "gamma": 106.38}, "sites": [["K", "2i", 0.1008, 0.0079, 0.1847], ["K", "2i", 0.1077, 0.7009, 0.543], ["K", "2i", 0.1298, 0.3784, 0.8665], ["K", "2i", 0.3764, 0.7862, 0.9511], ["Bi", "2i", 0.3579, 0.4569, 0.2703], ["Bi", "2i", 0.3966, 0.1175, 0.6246], ["O", "2i", 0.1507, 0.2491, 0.0796], ["O", "2i", 0.2472, 0.8832, 0.3918], ["O", "2i", 0.2743, 0.5413, 0.6995], ["O", "2i", 0.3711, 0.9945, 0.7637], ["O", "2i", 0.3803, 0.6273, 0.1679]], "relaxed_in": "r²SCAN", "starting_structure": "a calculated one from the Materials Project"}, "values": {"sites": {"K1": {"Vzz_1e21_V_per_m2": -2.39, "asymmetry": 0.9, "isotope": "39K", "quadrupole_coupling_size_MHz": 3.49, "highest_NQR_line_MHz": 1.96}, "K2": {"Vzz_1e21_V_per_m2": 5.44, "asymmetry": 0.2, "isotope": "39K", "quadrupole_coupling_size_MHz": 7.93, "highest_NQR_line_MHz": 3.99}, "K3": {"Vzz_1e21_V_per_m2": 2.98, "asymmetry": 0.74, "isotope": "39K", "quadrupole_coupling_size_MHz": 4.35, "highest_NQR_line_MHz": 2.36}, "K4": {"Vzz_1e21_V_per_m2": -3.16, "asymmetry": 0.94, "isotope": "39K", "quadrupole_coupling_size_MHz": 4.61, "highest_NQR_line_MHz": 2.63}, "Bi1": {"Vzz_1e21_V_per_m2": -51.1, "asymmetry": 0.43, "Vzz_axis": "at 50° to its shortest bond (to O)", "isotope": "209Bi", "quadrupole_coupling_size_MHz": 521, "highest_NQR_line_MHz": 85.6}, "Bi2": {"Vzz_1e21_V_per_m2": 69.7, "asymmetry": 0.96, "Vzz_axis": "at 88° to its shortest bond (to O)", "isotope": "209Bi", "quadrupole_coupling_size_MHz": 712, "highest_NQR_line_MHz": 109}, "O1": {"Vzz_1e21_V_per_m2": 8.84, "asymmetry": 0.06, "isotope": "17O", "quadrupole_coupling_size_MHz": 5.47, "highest_NQR_line_MHz": 1.64}, "O2": {"Vzz_1e21_V_per_m2": 8.02, "asymmetry": 0.37, "isotope": "17O", "quadrupole_coupling_size_MHz": 4.96, "highest_NQR_line_MHz": 1.45}, "O3": {"Vzz_1e21_V_per_m2": 8.9, "asymmetry": 0.06, "isotope": "17O", "quadrupole_coupling_size_MHz": 5.51, "highest_NQR_line_MHz": 1.65}, "O4": {"Vzz_1e21_V_per_m2": 10.0, "asymmetry": 0.14, "isotope": "17O", "quadrupole_coupling_size_MHz": 6.19, "highest_NQR_line_MHz": 1.85}, "O5": {"Vzz_1e21_V_per_m2": 7.62, "asymmetry": 0.68, "isotope": "17O", "quadrupole_coupling_size_MHz": 4.72, "highest_NQR_line_MHz": 1.32}}}, "ground_state": {"method": "r²SCAN", "program": "dft", "energy_above_hull_meV_per_atom": 3, "magnetic_order": "none"}, "notes_on_the_results": {"notes": ["By Löwdin's projections, Bi1's p orbital along the axis of Vzz holds 0.88 electrons, and the two across it 0.62 each on average; Bi2's p orbital along the axis of Vzz holds 0.59 electrons, and the two across it 0.71 each on average. These counts move charge from anions to cations, so they compare only between sites with like neighbours, and to about 0.03 electron. In our tests such counts followed large changes of a gradient, but not always those of about 10%.", "Where the asymmetry is near 1, Vzz's sign and axis say little.", "The remaining notes are on the crystal's structure and ground state.", "Without spin–orbit coupling, a wide gap in r²SCAN of an oxide of Bi is typically within about 10% of the measured edge of absorption."]}, "run_times": {"this_property": ["r²SCAN single point with electric field gradients (22 atoms, 96 k-points, 800 eV cutoff): 46 s on 16 vCPUs (AMD EPYC).", "r²SCAN single point (22 atoms, 96 k-points): 27 s on 16 vCPUs (AMD EPYC).", "Together these used 19 vCPU-minutes."]}}